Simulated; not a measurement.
{"formula": "Ba2Sr5Ca3", "space_group": "C2/m", "property": "magnetic moments under pressure", "method": {"name": "r²SCAN, from cells of slightly less and more volume with the shape and atoms relaxed, at 0 K", "program": "dft", "known_error": "In our tests of r²SCAN on three strongly magnetic metals, the net moment's fall with pressure was within 12% of the measured one in two of them, but three times too small in YFe₂, and in 29 crystals whose d ln m/d ln V was 1 or more, another meta-GGA found no magnetic order in half, and typically differed by a factor of two in the rest."}, "caution": "Some of these results are doubtful; see the notes after them.", "values": {"log_moment_slope_with_log_volume": 0.14, "hydrostatic_bulk_modulus_GPa": 11.3}, "structure": {"cell": {"a": 21.671, "b": 4.13, "c": 12.911, "beta": 107.04}, "sites": [["Ba", "4i", 0.3096, 0, 0.8987], ["Sr", "2a", 0, 0, 0], ["Sr", "4i", 0.0988, 0, 0.7776], ["Sr", "4i", 0.2992, 0, 0.4079], ["Ca", "2d", 0, 0.5, 0.5], ["Ca", "4i", 0.0986, 0, 0.3198]], "relaxed_in": "r²SCAN", "starting_structure": "a calculated one from the Alexandria database"}, "ground_state": {"method": "r²SCAN", "program": "dft", "energy_above_hull_meV_per_atom": 55, "magnetic_order": "antiferromagnetic"}, "notes_on_the_results": {"notes": ["With 2% less and more volume (steps of 0.02 in ln V), and the shape and atoms relaxed, in the same magnetic order, the pressure changes by +0.23 and −0.22 GPa, which is a bulk modulus of 11.3 GPa. Each 1% of volume changes a by 0.34%, b by 0.41% and c by 0.23%, and the angles too.", "The integral of the spin density's size, which is 0.56 μB per atom, changes by −0.38% when squeezed and by +0.19% when stretched, so d ln m/d ln V is 0.14.", "Its elastic constants didn't settle whether the structure is mechanically stable, and these results are for it with its symmetry kept.", "The remaining notes are on the crystal's structure and ground state.", "Only some starts reach its moments, and DFT often gives such a metal moments that the real one lacks, so this one's may not be real."]}, "run_times": {"this_property": ["r²SCAN relaxation in a fixed cell, 9 runs (20 atoms, 96 k-points, spin-polarised): from 1.7 min (1 step) to 3.5 min (3 steps) on 16 vCPUs, summing to 23 min."]}}